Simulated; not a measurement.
{"formula": "AgCu2TaSe4", "space_group": "P-42m", "property": "point defect", "of": {"defect": "interstitial H"}, "method": {"name": "HSE06 supercell at one k-point, with the atoms held where r²SCAN+rVV10 left them after a search in PBEsol, and corrected for its size", "program": "VASP 6.6.1, with our DFT code for the band gap and the permittivities, and pydefect 0.10.1 for the correction", "known_error": "Hydrogen's levels were 0.09 eV from measured ones on average in eight semiconductors."}, "notes": ["Charges from +1 to −1 were calculated, in a supercell of 48 atoms whose images lie 10.0 Å apart. There, at one mean-value k-point, away from Γ, VASP relaxed eleven defect structures with PBEsol, and then, with r²SCAN+rVV10, the best at each charge that the defect held. A relaxation stops, often at its first step in the second functional, once it is predicted to gain under 4 meV more in the first or 8 meV in the second, and that gain is counted. One that runs out of steps may have up to 50 meV left. The size correction (after Kumagai and Oba) uses a static permittivity of 6.1 to 6.7 by axis.", "Only its likeliest places were calculated, so a lower one may have been missed. Only the nearest neighbours are listed, so longer bonds may be left out.", "The remaining notes are on the crystal's structure and ground state.", "r²SCAN+rVV10 puts Cu's and Ag's filled d levels too high, so such a compound's gap is typically 0.6 to 1.1 eV too narrow, and can close."], "values": {"host_band_gap_eV": 2.31, "stable_charges": [1, 0, -1], "transition_levels": [{"charges": "+1/0", "above_valence_band_eV": 0.95, "below_conduction_band_eV": 1.36}, {"charges": "0/-1", "above_valence_band_eV": 1.21, "below_conduction_band_eV": 1.11}]}, "structure": {"cell": {"a": 5.651, "c": 6.056}, "sites": [["Ag", "1a", 0, 0, 0], ["Cu", "2f", 0.5, 0, 0.5], ["Ta", "1c", 0, 0, 0.5], ["Se", "4n", 0.2555, 0.2555, 0.2748]], "relaxed_in": "r²SCAN+rVV10", "starting_structure": "a calculated one, made by putting other elements into a structure from the Materials Project or the Crystallography Open Database and relaxing it with the learned potential PET-OMat"}, "ground_state": {"method": "r²SCAN+rVV10", "program": "our DFT code", "energy_above_hull_meV_per_atom": 0, "magnetic_order": "none"}, "notes_on_the_results": {"notes": ["VASP then ran HSE06 on three of the defect's structures and on the perfect cell, with the atoms held. Those are the states that were stable in r²SCAN or might become so, and the hybrid hasn't tested any other charge. The valence-band top is the perfect cell's highest level, moved by r²SCAN's step from its k-point to the true top, and the gap of 2.3 eV is HSE06's by our DFT code. These values leave out spin–orbit coupling, which narrows the ground state's gap by 0.03 eV.", "As the Fermi level rises through the gap, the defect's charge goes from +1 to 0, then −1. (+1/0) lies 0.95 eV above the valence-band top and 1.36 eV below the conduction-band bottom. (0/−1) lies 1.21 eV above the valence-band top and 1.11 eV below the conduction-band bottom.", "Counting from the valence-band top, the study from r²SCAN+rVV10's energies, in the same gap, has (+1/0) at 0.82 eV; (0/−1) at 1.28 eV.", "At a charge of +1, it has 1 Se at 1.60 Å and 1 Cu at 1.68 Å. At a charge of 0, with one unpaired electron and 64% of the atoms' spin on one Cu, two Se and one H, it has 1 Cu at 1.68 Å and 1 Ta at 1.93 Å. At a charge of −1, it has 1 Ta at 1.81 Å."]}, "run_times": {"this_property": ["Our DFT code, r²SCAN single point, 2 runs (8 atoms): 6 s (48 k-points) and 15 s (192 k-points) on 4 vCPUs (AMD EPYC).", "Our DFT code, r²SCAN single point with band energies, 2 runs (8 atoms, 48 k-points): 6 s (bands at 13 k-points) and 16 s (bands at 41 k-points) on 4 vCPUs (AMD EPYC).", "Our DFT code, HSE06 single point with band energies (8 atoms, 54 k-points, bands at 8 k-points): 92 s on 16 vCPUs (Intel Xeon).", "Our DFT code, r²SCAN single point with band energies (8 atoms, 5×5×5 k-mesh, bands at 4 k-points): 7 s on 4 vCPUs (AMD EPYC).", "Our DFT code, r²SCAN DFPT Γ-point phonons, permittivity and Born charges with their ground state (8 atoms, 5×5×5 k-mesh, further k-points of its own for the field's response): 52 s on 16 vCPUs (Intel Xeon).", "pydefect, finite-size charge corrections, 13 runs: 2 to 3 s each on 4 vCPUs, summing to 30 s.", "Its runs, timed or not, include those on the perfect crystal, and the semilocal search for the defect's structures."]}}